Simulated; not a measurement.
{"formula": "La2MgPd3Ga4", "space_group": "P-4m2", "property": "orbital make-up of the electronic states", "method": {"name": "r²SCAN, with Löwdin's projections of the states", "program": "our DFT code", "known_error": "In our tests on 61 crystals, our DFT code and VASP agreed within 0.05 eV on a centre and 1 point on a share nine times in ten, but another choice of orbitals often changes a share by 10 to 60% of itself, and typically moves a centre by 0.1 eV, or by 0.3 for an early metal's d and 0.7 for a metal's p."}, "notes": ["Our DFT code projects the states on free atoms' orbitals, made orthogonal by Löwdin's method, and our own script averages over energy, so counts and shares are approximate.", "A shell's centre is the mean energy of the middle 80% of its filled states, over all its element's atoms, and its marks are the means around their 10% and 90% points. Its count includes its share of the bonds, so a formally empty shell has one too.", "Energies are from the Fermi level, and states are counted down to −12 eV, or −17 for La 5d, Ga 4s and Ga 4p. A shell may have gaps between its marks, so its centre is a mean and needn't be a level. Weight in a distant band can pull a mark far out, and the centre too.", "Densities of states are of both spins, and are converged to about 5%, except beside narrow peaks and in dips. Those at the Fermi level are averaged over about 0.1 eV, so beside a steep edge they take in its tail.", "The rest of the states lies in shells that aren't named, such as most elements' outer s, or in no orbital, as between the atoms. Most metals' empty p shells aren't projected on, so their neighbours' counts and shares take in part of that weight.", "The d shell of La is wide enough to take in part of the neighbours' states, so its weight in the filled states and at the Fermi level can be too high.", "The f shell of La is empty in the free atom, so its count is mixed in from other states, and its weight in the filled states and at the Fermi level depends much on the projection."], "values": {"filled_shells": {"La 5d": {"electrons_per_atom": 2.1, "centre_eV": -2.19, "lower_mark_eV": -6.4, "upper_mark_eV": -0.2}, "La 4f": {"electrons_per_atom": 0.2, "centre_eV": -1.59, "lower_mark_eV": -4.6, "upper_mark_eV": -0.2}, "Pd 4d": {"electrons_per_atom": 9.2, "centre_eV": -3.32, "lower_mark_eV": -4.6, "upper_mark_eV": -2.0}, "Ga 4s": {"electrons_per_atom": 1.2, "centre_eV": -6.32, "lower_mark_eV": -8.1, "upper_mark_eV": -1.7}, "Ga 4p": {"electrons_per_atom": 2.2, "centre_eV": -2.29, "lower_mark_eV": -5.4, "upper_mark_eV": -0.3}}, "states_at_the_fermi_level_per_eV_per_atom": 0.61, "mean_states_per_eV_per_atom_in_ranges_from_the_fermi_level": {"−1.5 to 0 eV": 0.57, "−0.3 to 0 eV": 0.73, "0 to 0.3 eV": 0.58, "0 to 1.5 eV": 0.44}, "shares_at_the_fermi_level_percent": {"Ga 4p": 47, "La 5d": 30, "Pd 4d": 11, "La 4f": 3, "Ga 4s": 2, "the rest": 7}, "states_at_the_fermi_level_per_eV_per_atom_of_its_element": {"La 5d": 0.92, "La 4f": 0.088, "Pd 4d": 0.23, "Ga 4s": 0.033, "Ga 4p": 0.72}}, "structure": {"cell": {"a": 4.302, "c": 10.955}, "sites": [["La", "2g", 0, 0.5, 0.2634], ["Mg", "1a", 0, 0, 0], ["Pd", "1b", 0.5, 0.5, 0], ["Pd", "2g", 0, 0.5, 0.6258], ["Ga", "1c", 0.5, 0.5, 0.5], ["Ga", "1d", 0, 0, 0.5], ["Ga", "2g", 0, 0.5, 0.8547]], "relaxed_in": "r²SCAN", "starting_structure": "a calculated one from the Alexandria database"}, "ground_state": {"method": "r²SCAN", "program": "our DFT code", "energy_above_hull_meV_per_atom": 61, "magnetic_order": "none"}, "notes_on_the_results": {"notes": ["Within 1.5 eV of the Fermi level the density of states, per eV and atom and averaged over about 0.1 eV, is highest (0.76) at −0.25 eV. It stays above half of that from −1.58 to +0.83 eV, which reaches beyond those 1.5 eV. Within 1.5 eV of the Fermi level it is lowest (0.32) at +1.40 eV."]}, "run_times": {"this_property": ["Our DFT code, r²SCAN single point with density of states (10 atoms, 256 k-points, 1,350-point k-mesh for the density of states): 37 s on 16 vCPUs (AMD EPYC)."]}}